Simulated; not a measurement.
{"formula": "NbSiAs", "space_group": "P4/nmm", "property": "electron–phonon coupling and superconductivity", "method": {"name": "Harmonic phonons and their coupling to the electrons by linear response in r²SCAN, without spin–orbit coupling, and then the isotropic Eliashberg equations, with an assumed μ* of 0.13, the conventional value (arXiv:cond-mat/9604124), which we take at the phonons' root mean square energy", "program": "dft", "known_error": "In our tests on 39 superconductors it gave 0.3 to 5.5 times the measured transition temperature, and typically 1.3 times, on 20 its λ was typically 1.5 times the value inferred from experiment, and a few metals that hardly superconduct, or don't, got transitions of up to 12 K."}, "notes": ["The mesh of phonons stands for a supercell 13 Å wide. The electrons' smearing of 0.4 eV, with which the phonons were calculated, can hide a weak charge-density wave. For the sums over the Fermi surface, the phonons and their coupling were interpolated onto a much denser mesh.", "A transition temperature of zero means that none was found down to 0.1 K."], "caution": "Some of these results are doubtful; see the notes after them.", "values": {"electron_phonon_coupling_lambda": 0.16, "lambda_by_the_element_that_moves": {"Nb": 0.06, "Si": 0.03, "As": 0.08}, "three_lowest_branches_share_of_lambda_percent": 26, "most_strongly_coupled_share_of_the_zone_that_gives_half_of_lambda_percent": 13, "superconducting_temperature_K": 0.0, "superconducting_temperature_at_other_mu_star_K": {"0.10": 0, "0.16": 0}, "superconducting_temperature_anisotropic_K": 0.0, "sommerfeld_coefficient_with_phonon_enhancement_mJ_per_K2_per_mol_of_formula_units": 1.2, "states_of_both_spins_at_fermi_level_per_eV_per_atom": 0.15, "plasma_energy_eV": 2.1, "root_mean_square_fermi_speed_1e6_m_per_s": 0.44, "coupling_weighted_logarithmic_mean_phonon_energy_meV": 20, "coupling_weighted_root_mean_square_phonon_energy_meV": 25, "lambda_times_mean_square_phonon_energy_meV2": 100, "phonon_energy_below_which_half_of_lambda_lies_meV": 20, "highest_phonon_energy_meV": 57}, "structure": {"origin_choice": 2, "cell": {"a": 3.503, "c": 7.922}, "sites": [["Nb", "2c", 0.25, 0.25, 0.2542], ["Si", "2a", 0.75, 0.25, 0], ["As", "2c", 0.25, 0.25, 0.6134]], "relaxed_in": "r²SCAN", "starting_structure": "a measured one from the Crystallography Open Database"}, "measured": ["The measured superconducting critical temperature is 8.2 K (Ryu et al., Europhysics Letters (EPL), 2012)."], "ground_state": {"method": "r²SCAN", "program": "dft", "energy_above_hull_meV_per_atom": 0, "magnetic_order": "none"}, "notes_on_the_results": {"notes": ["The density of states is averaged over much less than 0.1 eV, and a mean over that range differs from it.", "With an eighth of the points on the mesh for the Fermi surface, λ comes out 3% lower. The full mesh's density of states is within 3% of the converged one. The phonons' own mesh wasn't refined. At q = (0, 0, 0.5), q = (0.5, 0, 0.5) and q = (0.5, 0.5, 0.5) in the reciprocal axes of the cell that is given, where a distortion would double the primitive cell, the phonons are merely interpolated, so an instability there could be missed."]}, "run_times": {"this_property": ["r²SCAN single point, 2 runs (6 atoms): 3 s (100 k-points) and 7 s (968 k-points) on 4 vCPUs (AMD EPYC).", "r²SCAN relaxation (6 atoms, 384 k-points, 4 steps): 10 s on 4 vCPUs (AMD EPYC).", "r²SCAN DFPT electron–phonon coupling with its ground state, Boltzmann resistivity and Eliashberg equations (6 atoms, 432 k-points, 16-point q-mesh, 8,192-point fine k- and q-mesh): 15 min on 60 vCPUs (Intel Xeon).", "Together these used 15 vCPU-hours."]}}